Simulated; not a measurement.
{"formula": "C18H24F12N8NiP2", "space_group": "P-1", "property": "electric field gradients and quadrupole couplings", "method": {"name": "r²SCAN+rVV10", "program": "our DFT code", "known_error": "In our tests on 74 crystals, 83 quadrupole couplings of various elements lay typically 10% from the measured ones, and within 25% four times in five, though small ones can be far off."}, "notes": ["The gradients are for atoms at rest. Vzz is the tensor's principal value of largest size. A coupling is the size of eQVzz/h, for the isotope's tabulated quadrupole moment Q (Stone, IAEA, INDC(NDS)-0833, 2021). A site's number counts its element's sites in the structure's order.", "The gradient at Ni is less sure than the known error says. In our repeats of gradients over 0.3 × 10²¹ V/m² that passed our other checks, our DFT code's and VASP's sizes differed by over a quarter at 17 of 48 sites of Ni and 12 of 44 of Ir, against 4% of all others.", "Our tests had no ²H, and no ¹⁴N in a molecule. Where water or a CH₃, NH₃ or NH₄ group turns, a measured coupling is an average, and can be far smaller.", "The remaining notes are on the crystal's structure and ground state.", "In a crystal of molecules, the gap in r²SCAN+rVV10 was typically 35 to 45% narrower than by G₀W₀ in our tests."], "caution": "Some of these results are doubtful; see the notes after them.", "structure": {"cell": {"a": 7.268, "b": 9.594, "c": 10.324, "alpha": 64.58, "beta": 69.71, "gamma": 75.93}, "sites": [["Ni", "1a", 0, 0, 0], ["C", "2i", 0.0567, 0.8148, 0.1539], ["C", "2i", 0.0582, 0.9541, 0.3049], ["C", "2i", 0.0927, 0.6011, 0.0653], ["C", "2i", 0.1223, 0.6644, 0.3757], ["C", "2i", 0.1338, 0.5701, 0.3055], ["C", "2i", 0.1772, 0.0859, 0.0332], ["C", "2i", 0.3198, 0.1381, 0.1685], ["C", "2i", 0.3782, 0.2374, 0.7789], ["C", "2i", 0.4078, 0.214, 0.0219], ["P", "2i", 0.4003, 0.7307, 0.6385], ["N", "2i", 0.0754, 0.8127, 0.2811], ["N", "2i", 0.0945, 0.6636, 0.1706], ["N", "2i", 0.1803, 0.0607, 0.1723], ["N", "2i", 0.3198, 0.18, 0.9412], ["H", "2i", 0.0454, 0.4484, 0.8984], ["H", "2i", 0.0951, 0.9951, 0.6752], ["H", "2i", 0.1132, 0.9272, 0.3994], ["H", "2i", 0.1107, 0.6925, 0.9552], ["H", "2i", 0.1489, 0.6407, 0.4799], ["H", "2i", 0.1742, 0.447, 0.3364], ["H", "2i", 0.2152, 0.5098, 0.0617], ["H", "2i", 0.3008, 0.3517, 0.7313], ["H", "2i", 0.349, 0.1553, 0.7434], ["H", "2i", 0.3457, 0.1304, 0.2679], ["H", "2i", 0.4648, 0.7511, 0.2616], ["H", "2i", 0.4748, 0.7127, 0.032], ["F", "2i", 0.1695, 0.7, 0.6934], ["F", "2i", 0.3439, 0.839, 0.7348], ["F", "2i", 0.3572, 0.8816, 0.4961], ["F", "2i", 0.3715, 0.2358, 0.4173], ["F", "2i", 0.4406, 0.5814, 0.7825], ["F", "2i", 0.4548, 0.6226, 0.5445]], "relaxed_in": "r²SCAN+rVV10", "starting_structure": "a measured one from the Crystallography Open Database"}, "values": {"sites": {"Ni": {"Vzz_1e21_V_per_m2": -1.76, "asymmetry": 0.52, "isotope": "61Ni", "quadrupole_coupling_size_MHz": 6.88, "highest_NQR_line_MHz": 3.59}, "C1": {"Vzz_1e21_V_per_m2": -3.78, "asymmetry": 0.19}, "C2": {"Vzz_1e21_V_per_m2": -3.95, "asymmetry": 0.81}, "C3": {"Vzz_1e21_V_per_m2": 3.81, "asymmetry": 0.13}, "C4": {"Vzz_1e21_V_per_m2": -2.5, "asymmetry": 0.55}, "C5": {"Vzz_1e21_V_per_m2": -2.46, "asymmetry": 0.46}, "C6": {"Vzz_1e21_V_per_m2": -3.78, "asymmetry": 0.22}, "C7": {"Vzz_1e21_V_per_m2": -2.7, "asymmetry": 0.4}, "C8": {"Vzz_1e21_V_per_m2": 3.8, "asymmetry": 0.07}, "C9": {"Vzz_1e21_V_per_m2": -2.29, "asymmetry": 0.61}, "P": {"Vzz_1e21_V_per_m2": -0.47, "asymmetry": 0.87}, "N1": {"Vzz_1e21_V_per_m2": -5.57, "asymmetry": 0.23, "Vzz_axis": "at 88° to its shortest bond (to C)", "isotope": "14N", "quadrupole_coupling_size_MHz": 2.75, "highest_NQR_line_MHz": 2.22}, "N2": {"Vzz_1e21_V_per_m2": -4.83, "asymmetry": 0.06, "Vzz_axis": "at 88° to its shortest bond (to C)", "isotope": "14N", "quadrupole_coupling_size_MHz": 2.39, "highest_NQR_line_MHz": 1.83}, "N3": {"Vzz_1e21_V_per_m2": -5.58, "asymmetry": 0.25, "Vzz_axis": "at 88° to its shortest bond (to C)", "isotope": "14N", "quadrupole_coupling_size_MHz": 2.76, "highest_NQR_line_MHz": 2.24}, "N4": {"Vzz_1e21_V_per_m2": -4.86, "asymmetry": 0.12, "Vzz_axis": "at 90° to its shortest bond (to C)", "isotope": "14N", "quadrupole_coupling_size_MHz": 2.4, "highest_NQR_line_MHz": 1.87}, "H1": {"Vzz_1e21_V_per_m2": 2.71, "asymmetry": 0.09, "isotope": "2H", "quadrupole_coupling_size_MHz": 0.187, "highest_NQR_line_MHz": 0.145}, "H2": {"Vzz_1e21_V_per_m2": 2.59, "asymmetry": 0.05, "isotope": "2H", "quadrupole_coupling_size_MHz": 0.179, "highest_NQR_line_MHz": 0.136}, "H3": {"Vzz_1e21_V_per_m2": 2.61, "asymmetry": 0.08, "isotope": "2H", "quadrupole_coupling_size_MHz": 0.18, "highest_NQR_line_MHz": 0.139}, "H4": {"Vzz_1e21_V_per_m2": 2.77, "asymmetry": 0.07, "isotope": "2H", "quadrupole_coupling_size_MHz": 0.191, "highest_NQR_line_MHz": 0.147}, "H5": {"Vzz_1e21_V_per_m2": 2.91, "asymmetry": 0.1, "isotope": "2H", "quadrupole_coupling_size_MHz": 0.201, "highest_NQR_line_MHz": 0.156}, "H6": {"Vzz_1e21_V_per_m2": 2.91, "asymmetry": 0.1, "isotope": "2H", "quadrupole_coupling_size_MHz": 0.201, "highest_NQR_line_MHz": 0.155}, "H7": {"Vzz_1e21_V_per_m2": 2.74, "asymmetry": 0.09, "isotope": "2H", "quadrupole_coupling_size_MHz": 0.189, "highest_NQR_line_MHz": 0.146}, "H8": {"Vzz_1e21_V_per_m2": 2.75, "asymmetry": 0.07, "isotope": "2H", "quadrupole_coupling_size_MHz": 0.19, "highest_NQR_line_MHz": 0.146}, "H9": {"Vzz_1e21_V_per_m2": 2.78, "asymmetry": 0.07, "isotope": "2H", "quadrupole_coupling_size_MHz": 0.192, "highest_NQR_line_MHz": 0.147}, "H10": {"Vzz_1e21_V_per_m2": 2.87, "asymmetry": 0.1, "isotope": "2H", "quadrupole_coupling_size_MHz": 0.199, "highest_NQR_line_MHz": 0.154}, "H11": {"Vzz_1e21_V_per_m2": 2.82, "asymmetry": 0.08, "isotope": "2H", "quadrupole_coupling_size_MHz": 0.195, "highest_NQR_line_MHz": 0.15}, "H12": {"Vzz_1e21_V_per_m2": 2.99, "asymmetry": 0.1, "isotope": "2H", "quadrupole_coupling_size_MHz": 0.206, "highest_NQR_line_MHz": 0.16}, "F1": {"Vzz_1e21_V_per_m2": 18.8, "asymmetry": 0.01}, "F2": {"Vzz_1e21_V_per_m2": 19.0, "asymmetry": 0.03}, "F3": {"Vzz_1e21_V_per_m2": 19.1, "asymmetry": 0.01}, "F4": {"Vzz_1e21_V_per_m2": 19.1, "asymmetry": 0.02}, "F5": {"Vzz_1e21_V_per_m2": 19.2, "asymmetry": 0.05}, "F6": {"Vzz_1e21_V_per_m2": 18.9, "asymmetry": 0.02}}}, "ground_state": {"method": "r²SCAN+rVV10", "program": "our DFT code", "energy_above_hull_meV_per_atom": 205, "magnetic_order": "none"}, "notes_on_the_results": {"notes": ["By Löwdin's projections, N1's p orbital along the axis of Vzz holds 1.48 electrons, and the two across it 1.19 each on average; N3's p orbital along the axis of Vzz holds 1.48 electrons, and the two across it 1.19 each on average; N4's p orbital along the axis of Vzz holds 1.46 electrons, and the two across it 1.19 each on average. These counts move charge from anions to cations, so they compare only between sites with like neighbours, and to about 0.03 electron. In our tests such counts followed large changes of a gradient, but not always those of about 10%.", "Where the asymmetry is near 1, Vzz's sign and axis say little.", "The remaining notes are on the crystal's structure and ground state.", "Its volume ends 6% smaller than in the measured structure from which it began. The calculation leaves out thermal and zero-point expansion."]}, "run_times": {"this_property": ["Our DFT code, r²SCAN+rVV10 single point with electric field gradients (65 atoms, 72 k-points): 50 s on 16 vCPUs (Intel Xeon).", "Our DFT code, r²SCAN+rVV10 single point (65 atoms, 72 k-points): 96 s on 16 vCPUs (Intel Xeon).", "Together these used 39 vCPU-minutes."]}}